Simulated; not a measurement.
{"formula": "Au2CuGe", "space_group": "P4/mmm", "property": "optical response and colour of a metal", "method": {"name": "r²SCAN", "program": "dft", "known_error": "In our tests on 21 metals, its reflectance near 633 nm missed the measured one by 4 percentage points in the median, but by 19 to 28 in copper, TiN and AuAl₂, and in an earlier test by 38 in VN."}, "notes": ["The spectrum is that of independent particles, without local fields or spin–orbit coupling. The free electrons' damping isn't calculated, but taken as 0.1 eV. The transitions between bands are smeared by 0.1 eV, and their lifetimes, which would smooth peaks and dips, are left out.", "A reflectance is a flat surface's at normal incidence, and the colour is that of its mirror reflection in daylight. They and ε are means over polarisations. The film is free-standing and has that mean ε, and the sunlight is AM1.5G. The sphere is far smaller than the wavelength, and a value for a range is a mean over photon energy.", "r²SCAN puts the filled d bands of Au and Cu too high, so any transitions from them begin too low, in a true metal by some tenths of an eV.", "The lowest plasmon is taken as the first energy at which ε₁ rises through zero with an ε₂ under 2, or under 5 if that zero is sharp. The strongest peak of energy loss can lie far higher. Over 8 eV ε₁ often grazes zero, so the plasmon can be many eV wide, and another zero could have counted. Its energy hasn't been tested against measurement."], "structure": {"cell": {"a": 3.391, "c": 5.649}, "sites": [["Au", "2g", 0, 0, 0.2406], ["Cu", "1c", 0.5, 0.5, 0], ["Ge", "1d", 0.5, 0.5, 0.5]], "relaxed_in": "r²SCAN", "starting_structure": "a calculated one from the Alexandria database"}, "values": {"unscreened_plasma_energy_of_free_electrons_eV": 6.88, "least_unscreened_plasma_energy_over_polarisations_eV": 6.79, "polarisation_of_plasmon_and_onset": "none, as they are those of the mean ε", "lowest_plasmon_eV": 11.98, "interband_onset_eV": null, "reflectance_percent": {"450 nm": 58, "550 nm": 64, "633 nm": 66, "650 nm": 67}, "permittivity_at_633_nm": {"ε1": -11, "ε2": 22}, "interband_ε2": {"0.5 eV": 36, "0.75 eV": 53, "1 eV": 45, "1.25 eV": 41, "1.5 eV": 26, "2 eV": 21, "3 eV": 15, "5 eV": 5.8}, "plasmonic_quality_−ε1/ε2_at_633_nm": 0.5, "colour_CIELAB": {"L*": 84, "a*": 0, "b*": 4, "C*": 4}, "sunlight_absorbed_by_an_opaque_piece_percent": 30, "daylight_through_a_10_nm_film_percent": 20, "width_of_hyperbolic_range_eV": 0.0, "absorption_of_a_small_sphere_in_water_um2_per_um3": {"400 to 700 nm": 14, "700 to 1350 nm": 3.6}, "mean_interband_ε2_from_800_to_2500_nm": 42}, "ground_state": {"method": "r²SCAN", "program": "dft", "energy_above_hull_meV_per_atom": 137, "magnetic_order": "none"}, "notes_on_the_results": {"notes": ["The free electrons' plasma energy is 6.88 eV (6.8 across c and 7.1 along c). With the transitions between bands, the lowest plasmon lies at 11.98 eV, where the mean ε₁ rises through zero and ε₂, with the free electrons' part, is 1.9.", "Up to 8 eV, the mean ε₂ of the transitions between bands has a local peak of 53 at 0.8 eV. It is already over 1 at 0.3 eV, the lowest energy that is looked at, so no onset is given. A clear window, in which it stays under 1 just above the plasmon, is looked for only where the plasmon lies under 5 eV.", "At 633 nm, depending on the polarisation, it reflects 68% across c and 63% along c, a contrast of 4 points by the unrounded values.", "The absorption of a small sphere of it in water has no strong, clear peak between 0.5 and 5 eV, but rises to 91 μm² per μm³ by 5 eV. The sphere's plasmon needs ε₁ near −3.5 and a small ε₂."]}, "run_times": {"this_property": ["r²SCAN single point with independent-particle optics (4 atoms, 968 k-points, 484-point k-mesh for the optics, 58 bands, k·p interpolation between the k-points): 40 s on 4 vCPUs (AMD EPYC)."]}}